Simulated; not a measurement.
{"formula": "BiSbAs", "space_group": "C2/m", "property": "Bader charges", "method": {"name": "r²SCAN+rVV10, with Bader's analysis of the density", "program": "our DFT code", "known_error": "In our tests on over 100 crystals, our DFT code's and VASP's mean charges of an element differed by 0.01 e in the median, and by about 0.3 e at most, in perchlorates, where our DFT code's match a calculation with all the electrons."}, "notes": ["A Bader charge is not an oxidation state: in a salt it's usually smaller, and in an alloy it also counts how the atoms share the space.", "Our own script averages the atoms' charges, and gives any maximum of the density on a bond between two like atoms of a non-metal or metalloid to those atoms.", "Electrons between the atoms, as in an electride, count as an atom's unless the density has a maximum there.", "The values leave out spin–orbit coupling."], "structure": {"cell": {"a": 18.969, "b": 4.214, "c": 4.475, "beta": 96.88}, "sites": [["Bi", "4i", 0.0813, 0, 0.0649], ["Sb", "4i", 0.2594, 0, 0.285], ["As", "4i", 0.402, 0, 0.3415]], "relaxed_in": "r²SCAN+rVV10", "starting_structure": "a calculated one from the Alexandria database"}, "values": {"mean_charges_e": {"Bi": 0.39, "Sb": 0.09, "As": -0.48}, "mean_basin_volumes_Å3": {"Bi": 31.1, "Sb": 28.8, "As": 28.9}}, "ground_state": {"method": "r²SCAN+rVV10", "program": "our DFT code", "energy_above_hull_meV_per_atom": 37, "magnetic_order": "none"}, "notes_on_the_results": {"notes": ["The remaining notes are on the crystal's structure and ground state.", "Spin–orbit coupling takes the ground state's density of states at the Fermi level from 0.11 to 0.08 per eV per atom."]}, "run_times": {"this_property": ["Our DFT code, r²SCAN+rVV10 single point with Bader charges (6 atoms, 512 k-points): 11 s on 16 vCPUs (Intel Xeon)."]}}